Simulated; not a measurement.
{"formula": "CuUCl6", "space_group": "C2/m", "property": "magnetic ground state among collinear orders", "method": {"name": "r²SCAN+U+rVV10 (U = 3 eV on Cu)", "program": "dft", "known_error": "It can choose the wrong order, or give one to a crystal that really has none, and on three antiferromagnets of divalent Cu in our tests, r²SCAN with a U made the strongest coupling 1.3 to 1.9 times the measured one."}, "notes": ["The moments are spins alone, and a site's is that within a sphere whose radius is about 0.4 of its atom's shortest bond.", "A label such as Cl1 counts that element's sites, in the structure's order.", "The values with spin–orbit coupling rest on a further run, with no atom moved and the spins started along c. All the others leave it out. A small change in an actinide's spin doesn't show that the coupling matters little.", "The crystal lies 15 meV per atom above another structure of this formula, one built by analogy with a form of RbUCl₆, in space group Cm.", "A partly filled 5f shell has several states in r²SCAN, and a calculation can end in one that is up to 0.1 eV per atom above the lowest, with another gap and another ranking of the magnetic orders. In our tests against measurement, r²SCAN bound uranium's fluorides and chlorides too strongly, by 0.06 to 0.24 eV per atom, and most at its highest valences.", "The moments on uranium are the spins alone, without the orbital moment, which opposes the spin and is usually as large or larger. The real moments on uranium, and their order, may be quite different, or they may vanish.", "r²SCAN puts the filled 5f levels of uranium too high and the empty ones too low, so the real gap may be much wider than r²SCAN's, as it was by 1.5 to 2 eV in our tests of three dioxides.", "With spin–orbit coupling a gap in r²SCAN+U+rVV10 is usually too narrow, so it needn't be nearer the real one than the gap without."], "caution": "Some of these results are doubtful; see the notes after them.", "structure": {"cell": {"a": 6.241, "b": 11.01, "c": 6.239, "beta": 110.77}, "sites": [["Cu", "2a", 0, 0, 0], ["U", "2d", 0, 0.5, 0.5], ["Cl", "4i", 0.2549, 0, 0.7445], ["Cl", "8j", 0.2428, 0.1614, 0.2422]], "relaxed_in": "r²SCAN+U+rVV10 (U = 3 eV on Cu)", "starting_structure": "a calculated one from the Alexandria database"}, "values": {"magnetic_order": "ferromagnetic", "kind_of_order_is_decided_in_this_method": false, "net_moment_μB_per_formula_unit": 1.0, "magnetisation_T": 0.058, "site_moments_μB": {"Cu": -0.04, "U": 1.12, "Cl1": -0.04, "Cl2": -0.04}, "with_spin_orbit": {"sizes_of_spin_moments_μB": {"U": 1.02}, "net_spin_moment_μB_per_formula_unit": 0.93}, "without_it_on_the_same_k_points": {"sizes_of_spin_moments_μB": {"U": 1.12}, "net_spin_moment_μB_per_formula_unit": 1.0}, "list_of_orders": [{"order": "parallel spins", "energy_meV_per_magnetic_atom": 0}, {"order": "spins opposed in none of the U–U pairs at 6.24 Å and all at 6.33 Å", "energy_meV_per_magnetic_atom": 0.0}, {"order": "spins opposed in half of the U–U pairs at 6.24 Å and half at 6.33 Å", "energy_meV_per_magnetic_atom": 0.4}, {"order": "spins opposed in 3/4 of the U–U pairs at 6.24 Å and half at 6.33 Å", "energy_meV_per_magnetic_atom": 0.5}, {"order": "spins opposed in all of the U–U pairs at 6.24 Å and half at 6.33 Å", "energy_meV_per_magnetic_atom": 0.6}]}, "ground_state": {"method": "r²SCAN+U+rVV10", "program": "dft", "energy_above_hull_meV_per_atom": 15}, "notes_on_the_results": {"notes": ["By their coarse meshes of k-points, the list's energies can be several meV off.", "The lowest orders that were compared lie within 1 meV per magnetic atom of each other, so in this method the crystal would order only below about 10 K, if at all, unless other pairs of spins couple more strongly.", "The magnetic order is undecided, since the lowest states are too close to rank with confidence. One of them has opposed spins and no net moment, and the values are for another.", "This is the lowest state found from 12 collinear starts. The list's distances and energies, per U, are from rougher runs with fewer k-points, on the structure relaxed from parallel spins. With the full k-points, and relaxed only where that promised a gain, the best other state lies within 0.1 meV per U of it. In the rougher runs, an opposed order at +0.5 meV per U has a gap in r²SCAN+U+rVV10 that is 0.12 eV wider than parallel spins'. The list leaves out further states, from +353 up."]}}